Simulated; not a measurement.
{"step": "SiH3Cl* → SiH2Cl* + H*", "covered_by": "Cl*, 14 in the cell, or 10.3 a nm²", "face": "C54-TiSi₂(111)", "about": "Part of a network of reactions for the thermal atomic layer deposition of TiSi2 on itself. The slab was cut from the crystal at rev-vdW-DF2's lattice (a = 4.805, b = 8.267, c = 8.541 Å), and is 6.9 Å thick, with its lowest 42% of atoms held and Si outermost. In rev-vdW-DF2 it had the lowest surface energy of 26 endings of 9 low-index faces that aren't polar, each in its smallest cell, at chemical potentials midway between those of the film's equilibria with its two neighbouring solids. In rev-vdW-DF2's tests of this slab with Cl, CO and an adatom, a finer k-mesh than the energies' moved an energy of adsorption by up to 0.01 eV (1.1%), a wider cell (where the site was the same) by 0.006 eV (0.5%), and more held layers by 0.04 eV (3.5%), where the percentages are of those energies' mean size. The film is taken to be this form of the crystal, though it may grow in another, or be amorphous.", "method": "Plane-wave PAW DFT in our DFT code. rev-vdW-DF2 made the structures and vibrations, from starts that learned potentials proposed, and r²SCAN+rVV10, optB88-vdW and RPBE are single points on those structures. optB88-vdW is close kin to rev-vdW-DF2, so their agreement shows little. RPBE has no dispersion, so it binds large fragments too weakly, to the slab and to each other. A star marks what is adsorbed. Energies are electronic, with no zero-point energy unless they say so. PET-MAD ran with D3 dispersion. The slab is Ti24Si48, with its lowest 30 atoms held, in a cell of 1.36 nm² by 25 Å, with a dipole correction. Its k-mesh is 2×2 shifted for structures and 3×3 for energies, which are extrapolated from a Gaussian smearing of 0.2 eV. Each energy had a search for lower electronic states. rev-vdW-DF2's also tested for a magnet, and the other methods have spin only where it found one. In a bond or a structure the slab's atoms are marked (s) and the layer's (l), and z is from the slab's highest atom under the layer alone. Atoms count as bonded within 1.22 times the sum of their covalent radii plus 0.1 Å, and hollows of different stacking aren't told apart. Wavenumbers are with the slab held still, so by the reduced mass the stretch of a bond to one of its atoms is too low, by up to about half where that atom is much the lighter. The layer is held still too, so the stretch of a heavy atom's bond to one of its light atoms can be several times too low. The layer's copies are spectators, and whatever the equation names is added to them. Every structure has that same count, which stay whole on the slab but are arranged anew, and its energy is taken against the layer alone, as its own search arranged it, which needn't be the lowest way. What is added can squeeze the spectators into the rest of a small cell, which can cost more than on a wide face at this coverage. Only a metal atom that is added, bare or in a complex, may bond to spectators, and not if one of its ligands is their like. Any other bond to one counts as another species, and so as another step. Whether such a layer would form, or last at a process's temperature, isn't tested here. Each reactant and product is at its lowest found, in a cell of its own with the whole layer. But SiH3Cl* was sought by landing the free molecule, so a lower form may lie behind a barrier. A path may pass through such a form, and the values still count from the given one.", "the_layer_alone_in_rev-vdW-DF2": {"copies_by_their_bonds": {"Cl to 1 Si and 1 Ti": 6, "Cl to 1 Si": 6, "Cl to 1 Si and 2 Ti": 2}, "it_rebuilds_the_face": "It moves atoms of the slab by up to about 1.6 Å."}, "search": "The learned potential PET-MAD began 18 scans and 40 guesses with the bonds half made, tried tops in 96 further arrangements of the spectators, and refined the lowest. DFT tried 2 of its lowest paths, and a lower one may exist. Moves between sites, of the spectators too, are taken to be faster than the step.", "known_errors": ["Against 15 barriers of small molecules on Ru, Rh, Ir and NiAl, derived from measurements (three are those of functionals that match molecular beams, one of them RPBE), the mean absolute error was 0.41 eV (46% of the mean size) in rev-vdW-DF2, 0.50 (55%) in r²SCAN+rVV10, 0.35 (39%) in optB88-vdW and 0.16 (18%) in RPBE. On average rev-vdW-DF2 put the 7 from the gas 0.56 eV (77%) too low, the 5 splittings on the surface 0.29 eV (31%) too low and the 3 recombinations 0.28 eV (22%) too high. In rev-vdW-DF2, 29 differences between them of over 0.2 eV (0.87 on average) were 58% off, and 86% had the right sign. So rev-vdW-DF2 missed our pass mark (0.2 eV and 25%, with differences under 50% off and 85% right in sign). RPBE met it. Trends between faces are barely tested. No measured case had a halogen, a precursor or a large ligand, or was on Mo or a silicide.", "That check is of clean faces. Among spectators only two values were checked, water's binding among O on Ru and CO's barrier to burning among O on Rh (with 0.44 of a layer, against the measured 0.5), and the mean absolute error was 0.18 eV (20% of the mean size) in rev-vdW-DF2, 0.33 (37%) in r²SCAN+rVV10, 0.18 (21%) in optB88-vdW and 0.27 (30%) in RPBE. These are too few for a pass.", "A lower arrangement may exist. A fragment that is no step's reactant has seldom had such a start.", "Of 161 random states and tops on covered faces, a search twice as long from another seed found one lower by over 0.1 eV for 29 (18%), by 1.12 eV at most, and only a higher one for 25. It found one for 1 of the 2 that had none.", "In 14 random cases with no spin in the narrower cells, VASP's r²SCAN+rVV10 gave the saddles' heights over their two ends within 0.008 eV of this program's on average (1.0% of their mean size), and 0.04 eV at worst."], "outcome": "The top is a saddle that was converged on DFT's forces, with a negative curvature along its mode. DFT relaxations from its two sides gave the structures before and after it. Those could stop at 0.05 eV/Å, so either may be a shelf and no true minimum.", "top_above_the_reactants_eV": {"covered": {"rev-vdW-DF2": 1.34, "r²SCAN+rVV10": 1.46, "optB88-vdW": 1.45, "RPBE": 1.92, "range": "0.58 eV, 38% of their mean size (0.12 eV without RPBE)"}}, "top_above_the_free_molecule_eV": {"covered": {"r²SCAN+rVV10": 1.1, "optB88-vdW": 0.97, "RPBE": 2.13, "signs": "agree"}}, "top_above_the_products_eV": {"covered": {"rev-vdW-DF2": 1.57, "r²SCAN+rVV10": 1.78, "optB88-vdW": 1.58, "RPBE": 1.56, "range": "0.22 eV, 14% of their mean size (0.21 eV without RPBE)"}}, "reaction_energy_eV": {"covered": {"r²SCAN+rVV10": -0.32, "optB88-vdW": -0.13, "RPBE": 0.36, "signs": "differ, but only by RPBE's"}}, "rates": {"about": "By transition-state theory, at kT/h over the highest in free energy of the top and the two sides, with no tunnelling, diffusion or count of equivalent paths. Where two fragments meet, a constant is per site, and is to be multiplied by both coverages. The adsorbate's atoms vibrate harmonically on a rigid slab, with imaginary modes and those under 50 cm⁻¹ raised to that, which understates the entropy of what is loosely bound. They leave out the layer's own vibrations and the entropy of its arrangements.", "°C": [200, 300, 400], "forward": {"rev-vdW-DF2_zero_point_change_to_the_top_eV": -0.08, "rev-vdW-DF2_prefactor_over_the_top_at_300_°C_per_s": "9.2e+10", "log10_rate_constant_per_s": {"rev-vdW-DF2": [-2.5, -0.1, 1.5], "r²SCAN+rVV10": [-3.7, -1.2, 0.7], "optB88-vdW": [-3.6, -1.1, 0.7], "RPBE": [-8.7, -5.2, -2.8], "range": [6.2, 5.1, 4.3], "range_without_RPBE": [1.2, 1.1, 0.8]}}, "backward": {"rev-vdW-DF2_zero_point_change_to_the_top_eV": -0.07, "rev-vdW-DF2_prefactor_over_the_top_at_300_°C_per_s": "4.8e+12", "log10_rate_constant_per_s": {"rev-vdW-DF2": [-3.3, -0.5, 1.5], "r²SCAN+rVV10": [-5.6, -2.4, -0.1], "optB88-vdW": [-3.4, -0.6, 1.4], "RPBE": [-3.2, -0.4, 1.6], "range": [2.4, 2.0, 1.7], "range_without_RPBE": [2.3, 1.9, 1.6]}}, "from_the_gas": {"about": "Of an ideal gas that is trapped at every collision, and then either leaves or takes this step, on 15 sites a nm². It assumes a free way to where the path begins, which may be a ready hole in the layer, so the real chance may be orders of magnitude lower.", "collisions_per_site_and_s_at_10_Pa": [9900.0, 9000.0, 8300.0], "log10_chance_per_collision_if_the_way_in_is_free": {"rev-vdW-DF2": [-14.2, -12.3, -10.9], "r²SCAN+rVV10": [-15.5, -13.4, -11.9], "optB88-vdW": [-14.1, -12.2, -10.9], "RPBE": [-26.4, -22.4, -19.6], "range": [12.3, 10.2, 8.7], "range_without_RPBE": [1.4, 1.2, 1.0]}}}, "in_rev-vdW-DF2": {"apart": {"SiH3Cl*": "it lies clear of the slab", "H*": "H to 2 Si", "SiH2Cl*": "Si to 1 Si"}, "along_the_path": {"before": {"eV_against_the_top_on_the_structures_mesh": -1.21, "parting_Si1–H3_Å": 1.5, "bonded": "no bond to the slab"}, "top": {"eV_against_the_top_on_the_structures_mesh": 0.0, "parting_Si1–H3_Å": 1.95, "bonded": "Si to 1 Si; H to 1 Ti"}, "after": {"eV_against_the_top_on_the_structures_mesh": -0.93, "parting_Si1–H3_Å": 3.09, "bonded": "Si to 1 Si; H to 1 Si and 1 Ti"}}, "at_the_top": {"bonds_to_the_slab_Å": {"Si1–Si(s)": [2.65], "H3–Ti(s)": [1.93]}, "own_bonds_Å": {"Si1–H2": 1.47, "Si1–H4": 1.5, "Si1–Cl5": 2.07}, "bader_charge_e": -0.09, "bader_charges_e": {"Si1": 2.22, "H2": -0.61, "H3": -0.4, "H4": -0.59, "Cl5": -0.71}, "work_function_eV": {"the_layer_alone": 5.49, "with_it": 5.49}, "wavenumbers_cm-1": "433i 80 107 126 180 235 483 558 563 753 816 881 1102 2103 2241", "to_the_nearest_spectators_Å": ["H3–Cl(l) 2.95", "Cl5–Cl(l) 3.09", "Si1–Cl(l) 3.20"], "structure_Å": "Si1 0.00 0.00 1.80; H2 -1.46 0.10 1.94; H3 -0.08 -1.00 0.14; H4 0.69 1.16 2.46; Cl5 0.54 -1.54 3.08; Si(s) 1.03 1.20 -0.32; Ti(s) -0.83 -0.26 -1.48; Cl(l) 0.48 -3.88 -0.15; Cl(l) 2.62 -1.74 0.80; Cl(l) -1.68 2.67 1.28"}}, "notes": ["On the clean face's lowest proposed path DFT found no saddle, as it only falls towards the products, so there is no top to compare.", "In RPBE the reactant lies above the free molecule at this structure, so barriers and rates from that state mean little there."], "doubts": ["Some of these results are doubtful; see the notes after them."], "notes_on_the_results": {"doubts": ["SiH3Cl*, with the layer, moves an atom of the slab by about 1.91 Å, so it doesn't simply lie on the face as that was cut.", "In rev-vdW-DF2 1 of 5 starts of SiH3Cl* didn't stay as they were. The lowest of those moved an atom of the surface by 2.3 Å, 0.66 eV above the given state.", "H*, with the layer, moves an atom of the slab by about 2.08 Å, so it doesn't simply lie on the face as that was cut.", "In rev-vdW-DF2 1 of 4 starts of H* didn't stay as they were. The lowest of those moved an atom of the surface by 2.3 Å, 0.01 eV below the given state, which may be short-lived.", "SiH2Cl*, with the layer, moves an atom of the slab by about 2.09 Å, so it doesn't simply lie on the face as that was cut.", "In rev-vdW-DF2 1 of 4 starts of SiH2Cl* didn't stay as they were. The lowest of those moved an atom of the surface by 2.5 Å, 0.23 eV below the given state, which may be short-lived.", "The top, with the layer, moves an atom of the slab by about 2.18 Å, so it doesn't simply lie on the face as that was cut."]}, "run_times": ["a search for a fragment's layers with the learned potential PET-MAD (96 atoms): 2,036 s on 16 vCPUs (AMD EPYC).", "anneals by molecular dynamics, and relaxations with a learned potential, and not DFT (86 atoms): 77 s on one shared H100.", "relaxations with a learned potential, and not DFT (86 atoms): 2 s on one shared H100.", "rev-vdW-DF2 relaxation of a slab in our DFT code, 5 runs (86 atoms): 74 to 149 s each on 16 vCPUs (AMD EPYC, Intel Xeon).", "rev-vdW-DF2 single point on a slab in our DFT code, with a search for lower electronic states, 6 runs (86 to 91 atoms): 26 to 343 s each on 16 vCPUs (AMD EPYC, Intel Xeon).", "a search for a fragment's poses with the learned potential PET-MAD (77 atoms): 206 s on 16 vCPUs (AMD EPYC).", "a search for a step's saddles with the learned potential PET-MAD, 2 runs (77 to 91 atoms): 791 to 3,286 s each on 16 vCPUs (AMD EPYC).", "a search for a fragment's poses among spectators with the learned potential PET-MAD (91 atoms): 483 s on 16 vCPUs (AMD EPYC).", "rev-vdW-DF2 search for a saddle and its ends in our DFT code, with the learned potential PET-MAD choosing the steps (91 atoms): 3,992 s on 16 vCPUs (Intel Xeon).", "r²SCAN+rVV10 single point on a slab in our DFT code, with a search for lower electronic states, 3 runs (86 to 91 atoms): 161 to 192 s each on 16 vCPUs (AMD EPYC).", "optB88-vdW single point on a slab in our DFT code, with a search for lower electronic states, 3 runs (86 to 91 atoms): 67 to 101 s each on 16 vCPUs (AMD EPYC, Intel Xeon).", "RPBE single point on a slab in our DFT code, with a search for lower electronic states, 3 runs (86 to 91 atoms): 30 to 42 s each on 16 vCPUs (AMD EPYC).", "rev-vdW-DF2 force constants of an adsorbate by finite differences in our DFT code (91 atoms): 754 s on 16 vCPUs (AMD EPYC)."]}